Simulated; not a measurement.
{"formula": "NaMnZr2F11", "space_group": "C2/m", "property": "dielectric response", "method": {"name": "r²SCAN+U (U = 1.7 eV on Mn) finite displacements for the vibrations and the Born charges, by forces and Berry phases, and HSE06 perturbation theory for the electronic permittivity, at 0 K, in its magnetic order and averaged over that order's domains", "program": "dft", "known_error": "In our tests of this method on magnetic insulators in which HSE06 gave a value, most of them with a U, the electronic permittivity was typically 5% from the measured one (12 crystals, whose mean errors reached 10%), and the static one typically 7% (15, many measured at room temperature, whose mean errors reached 21%)."}, "notes": ["Perturbation theory here doesn't take r²SCAN with spin, so the electronic permittivity is HSE06's, on the same structure.", "The indices and the reflectance, at normal incidence, hold well below the gap and above the vibrations, and the polarisability is by Clausius and Mossotti's relation. A single permittivity is a mean over directions, and the single index and the reflectance follow from the mean electronic permittivity. The principal indices are listed lowest first, and the birefringence is their spread.", "Tensors have x along a and y in the plane of a and b, and a Born tensor is that of the atom at its site's listed position, with a row for each direction of the field. An element's sites are numbered in the structure's order.", "The listed frequencies are harmonic, at Γ and transverse, with each degenerate set given once, and a negative one is imaginary. Stability away from Γ wasn't calculated.", "The remaining notes are on the crystal's structure and ground state.", "In our tests on five chlorides and bromides, the gap in r²SCAN with a U was up to 1.5 eV too narrow. We have tested no fluoride, whose gap may be several eV too narrow.", "r²SCAN+U can choose the wrong magnetic order, or give one to a crystal that really has none."], "caution": "Some of these results are doubtful; see the notes after them.", "values": {"static_permittivity": null, "electronic_permittivity": 2.11, "ionic_permittivity": null, "refractive_index": 1.45, "principal_refractive_indices": [1.447, 1.454, 1.461], "birefringence": 0.014, "reflectance_below_the_gap": 0.034, "electronic_polarisability_Å3_per_formula_unit": 14.3, "static_permittivity_tensor": null, "electronic_permittivity_tensor": [[2.1, 0, -0.02], [0, 2.11, 0], [-0.02, 0, 2.13]], "born_charges_e": [{"site": "Na", "mean": 1.17, "tensor": [[1.2, 0, 0.04], [0, 1.26, 0], [0.07, 0, 1.06]]}, {"site": "Mn", "mean": 2.56, "tensor": [[2.55, 0, 0.14], [0, 2.71, 0], [0.07, 0, 2.43]]}, {"site": "Zr", "mean": 4.6, "tensor": [[4.55, 0, -0.22], [0, 4.35, 0], [-0.2, 0, 4.89]]}, {"site": "F1", "mean": -1.27, "tensor": [[-0.96, 0, 0.9], [0, -0.61, 0], [0.87, 0, -2.23]]}, {"site": "F2", "mean": -1.15, "tensor": [[-0.81, 0, 0.53], [0, -0.92, 0], [0.55, 0, -1.71]]}, {"site": "F3", "mean": -1.22, "tensor": [[-2.03, 0, -0.68], [0, -0.64, 0], [-0.66, 0, -0.99]]}, {"site": "F4", "mean": -1.09, "tensor": [[-1.69, 0, -0.49], [0, -0.64, 0], [-0.51, 0, -0.94]]}, {"site": "F5", "mean": -1.19, "tensor": [[-0.71, -0.22, 0.16], [-0.23, -1.91, 0.52], [0.16, 0.44, -0.94]]}], "infrared_active_frequencies_cm-1": [-51, 53, 77, 101, 108, 116, 132, 189, 197, 201, 204, 216, 233, 271, 281, 283, 343, 390, 405, 443, 454, 489, 545, 620], "permittivity_that_each_adds": null, "other_optical_frequencies_cm-1": [24, 78, 83, 125, 133, 163, 177, 209, 225, 241, 257, 325, 387, 443, 445, 509, 575, 602], "highest_polar_longitudinal_frequency_cm-1": 671}, "structure": {"cell": {"a": 9.239, "b": 6.816, "c": 7.831, "beta": 116.27}, "sites": [["Na", "2a", 0, 0, 0], ["Mn", "2c", 0, 0, 0.5], ["Zr", "4i", 0.4983, 0, 0.7676], ["F", "2d", 0, 0.5, 0.5], ["F", "4g", 0, 0.3302, 0], ["F", "4i", 0.2544, 0, 0.6506], ["F", "4i", 0.2654, 0, 0.1063], ["F", "8j", 0.0118, 0.209, 0.3057]], "relaxed_in": "r²SCAN+U (U = 1.7 eV on Mn)", "starting_structure": "a measured one from the Crystallography Open Database"}, "ground_state": {"method": "r²SCAN+U", "program": "dft", "energy_above_hull_meV_per_atom": 1, "magnetic_order": "antiferromagnetic", "kind_of_order_is_decided_in_this_method": false}, "notes_on_the_results": {"notes": ["The static permittivity is too unsure to count as a result. A vibration at Γ is imaginary, at 51i cm⁻¹, so in r²SCAN+U the crystal would distort, unless zero-point motion or heat holds it. The ions' response holds only at a minimum. Moving the atoms along the vibration at 51i cm⁻¹ would lower the space group to Cm. From the electrons and the real vibrations alone, the static permittivity would be 8.27 along b, and from 5.22 to 11.4 in the plane of a and c, with a mean of 8.31. That leaves out a polar vibration that came out imaginary or at zero, so a real crystal's value may be far higher for a field along that vibration's dipole.", "The lowest optical vibration's kinetic energy is 87% Na and 10% F, and the highest one's 97% F.", "The structure's symmetry forbids piezoelectricity.", "For comparison, the crystal was relaxed again and calculated wholly in PBEsol, with a U of 3.9 eV on Mn. Its volume there is 0.4% larger. Its gap on the k-mesh is then 4.68 eV. That gives a mean electronic permittivity of 2.29 and no firm static one, with the lowest vibration at 40i cm⁻¹. That relaxation, and any run in PBEsol with phonons or Berry phases, count in this record's times, but not in its values.", "The remaining notes are on the crystal's structure and ground state.", "The magnetic order is undecided, since the lowest states are too close to rank with confidence.", "The gap depends on the order: in r²SCAN+U and on the same k-points, another state, with a net moment of 5.0 μB per formula unit, has a gap that is 0.13 eV narrower."]}, "run_times": {"this_property": ["r²SCAN+U finite-difference Γ-point phonons with their ground state (30 atoms, 24 k-points, spin-polarised): 7.8 min on 16 vCPUs (AMD EPYC).", "r²SCAN+U single point with Berry-phase polarisation, 46 runs (30 atoms, 36 k-points, spin-polarised): 10 to 39 s each on 16 vCPUs, summing to 22 min.", "HSE06 single point (30 atoms, 6 k-points, spin-polarised): 32 s on 16 vCPUs (AMD EPYC).", "HSE06 DFPT permittivity and Born charges with their ground state (30 atoms, 6 k-points, further k-points of its own for the field's response, spin-polarised): 4.6 min on 32 vCPUs (AMD EPYC).", "PBEsol+U single point, 2 runs (30 atoms, spin-polarised): 11 s (24 k-points) and 26 s (96 k-points) on 16 vCPUs (AMD EPYC).", "PBEsol+U relaxation (30 atoms, 24 k-points, spin-polarised, 6 steps): 17 s on 16 vCPUs (AMD EPYC).", "PBEsol+U single point with band energies, 2 runs (30 atoms, 96 k-points, spin-polarised): 58 s (bands at 99 k-points) and 75 s (bands at 117 k-points) on 16 vCPUs (AMD EPYC).", "PBEsol+U DFPT Γ-point phonons, permittivity and Born charges with their ground state (30 atoms, 24 k-points, further k-points of its own for the field's response, spin-polarised): 3.1 min on 16 vCPUs (AMD EPYC).", "Together these used 12 vCPU-hours."]}}